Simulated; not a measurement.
{"kind": "the pinning of a ferroelectric domain wall by a point defect", "material": "Hf₀.₅Zr₀.₅O₂ (ordered, in planes that alternate along c)", "phase": "the polar orthorhombic phase (Pca2₁), with its long axis a, its polar and spacer layers of oxygen stacked along b, and its polar axis c. Its non-polar parent is taken as the cubic fluorite", "condition": "on its own relaxed lattice", "wall": "180° wall on (010), with the tetragonal pattern reversed and the polar layers in register, which is locally Pbca", "domains": "B is A under the operation (a,b,−c) about a cation's site of the cubic fluorite. The tetragonal pattern is the oxygen columns' alternating shift along a.", "route": "As the wall moves, the threefold oxygens pass through the cations' plane, into the next tetrahedron along c. A layer that is half switched shears towards the monoclinic phase, and isn't counted as a form of this wall.", "defect": "Hf in place of Zr, neutral", "site": "at (0.5, 0, 0.5) of the non-polar parent's cell", "method": "Plane-wave PAW DFT at 0 K, with no applied field and no zero-point energy, in our DFT code, whose builds are named with the runs below. The main method is r²SCAN+rVV10, on whose forces the structures were relaxed. The periodic cell has 168 sites and two walls, and is 35 Å long. Its vectors are held at the clean cell's, midway through a step. The defect repeats every 7.3 Å along the wall, one to 53 Å², and every energy is for that area. One wall was put at 4 places, 5.0 Å apart. At each, the defect began on its own site, wherever the switching had carried that, and its diffusion wasn't searched. Deep in a domain the defect lies 11.3 Å or more from either wall. Each time DFT relaxed it, the learned potential PET-MAD then relaxed 11 shaken copies, and DFT tried the lowest other forms that it found, and those from the wall's other places, if any. PET-MAD also relaxed up to 10 starts each time with one nearby oxygen moved by about 1 Å. DFT tried up to three low forms from those, and any like forms from the other places, short of a hop, which lowered none of the structures. A wall's stated distance leaves out any slide or lean of under a fifth of a step. At its lowest place, the host's moves and any empty site count from a clean cell whose wall lies only about there, which can shift them by 0.1 Å or more. A climbing elastic band joins each place to the next. It began on the clean wall's path, and on another too where PET-MAD found a lower one from other orders of the moving rows. The values in r²SCAN, PBEsol, LDA and HSE06 are single points on the main method's structures, stretched to each one's own lattice, which tend to agree better than separate relaxations would. Our DFT code's energies are on a shifted 2×2×1 k-mesh, at a cutoff of 540 eV (510 in HSE06). Its search for lower electronic states was on for each of those points, which were closed shells, without spin.", "numerical_checks": "For 55 cases in AlN, GaN and ZnO, a cell of 1.5 or 2 times the area, with longer columns, changed 54 bindings by 0.012 eV on average (7% of their mean size, and 0.15 eV at most, though some under 0.04 eV rose by half or more), and one by 0.22 eV, or 46% (GaN's N vacancy with a charge of +3, which took another form in the wider cell). But the barrier through the defect, less the clean wall's, fell in 46 of the 47 that have one, on average by about 100% of its mean size, and in nine enough to change its sign. For three defects in PbTiO₃, at 2.25 times the area, those two changes were 27% and 87%. For six at HfO₂'s Pbca wall, at twice the area, they were 7% and 104%, and for a charged vacancy the second changed sign. At another of HfO₂'s (010) walls three bindings fell by 8 to 38%, most for a charged vacancy that had held the wall partway through a step. So barriers, and such bindings, hold only for the cell that is named. Other walls of fluorites, and the niobates, hadn't been compared so. In 16 cases VASP's bindings on the same structures differed by 4% on average. Three times as many shaken copies changed none of 15 defects in AlN, HfO₂ and PbTiO₃ by over 1 meV, but shakes can miss a lower form altogether. Only fluorites can have had such starts, and the method says if they did. ", "series": ["The 180° wall on (010), with the tetragonal pattern reversed and the polar layers in register, which is locally Pbca, moving so that the threefold oxygens pass through the cations' plane, into the next tetrahedron along c, in Hf₀.₅Zr₀.₅O₂ (ordered, in planes that alternate along c), on its own relaxed lattice, with a defect at (0.5, 0, 0.5) of the non-polar parent's cell, in a supercell of 168 sites, changing the defect", "The 180° wall on (010), with the tetragonal pattern reversed and the polar layers in register, which is locally Pbca, moving so that the threefold oxygens pass through the cations' plane, into the next tetrahedron along c, with Hf in place of a cation, neutral, at (0.5, 0, 0.5) of the non-polar parent's cell, in a supercell of 168 sites, changing the crystal"], "lab_check": "No measured wall energy, barrier or binding energy was found for HfO₂ or ZrO₂, so these values are unchecked. Of the first twelve 180° walls calculated in Hf₀.₅Zr₀.₅O₂, the main method's lowest is the one that is locally Pbca, which is the one that has been imaged (PMC8814215). That is a weak test, since earlier calculations agree. A preprint's line scans find more La at two of HfO₂'s walls than in the domains (arXiv:2603.15041), and our mark, set beforehand, was that La paired with a vacancy binds by over 0.05 eV at more than half of the walls. It does so at four of the six that were calculated, one of them by only 0.07 eV, and the other two give no binding, since the vacancy hops. That too is weak, as it tests only a sign, and our rule for telling a hop was settled after those runs.", "frame": "The wall lies in the xy plane, with the domain A above it and B below, and a step moves it upwards, so that B grows. From the non-polar parent, A's cations are shifted against its anions towards +x, and B's towards −x, and at a 90° wall both towards +z as well. A row is a line of atoms along x.", "meanings": "The binding energy is how far the lowest of the wall's places lies below the defect deep in the domain that it prefers. It's about zero or negative for a defect that repels the wall. The highest climb is the largest rise from any place to a later one as the wall passes, where steps beyond those calculated are taken to have the clean barrier.", "binding_energy_eV": {"r²SCAN+rVV10": 0.005, "r²SCAN": 0.004, "PBEsol": 0.005, "LDA": 0.005, "HSE06": 0.003}, "energy_deep_in_B_less_that_deep_in_A_eV": {"r²SCAN+rVV10": 0.0, "r²SCAN": 0.0, "PBEsol": 0.0, "LDA": 0.0, "HSE06": 0.001}, "clean_wall's_barrier_eV": {"r²SCAN+rVV10": 0.743, "r²SCAN": 0.774, "PBEsol": 0.729, "LDA": 0.766, "HSE06": 0.849}, "barrier_of_the_step_through_the_defect_upwards_and_downwards_eV": {"r²SCAN+rVV10": [0.789, 0.796], "r²SCAN": [0.819, 0.825], "PBEsol": [0.771, 0.777], "LDA": [0.808, 0.815], "HSE06": [0.892, 0.896]}, "highest_climb_to_pass_the_defect_upwards_and_downwards_eV": {"r²SCAN+rVV10": [0.791, 0.796], "r²SCAN": [0.821, 0.825], "PBEsol": [0.772, 0.777], "LDA": [0.81, 0.815], "HSE06": [0.893, 0.896]}, "agreement": "Every method puts the defect's binding energy to the wall within 0.02 of zero. The methods agree on the sign of the barrier of the step through the defect, as the mean of its two directions, less the clean wall's, and span 10% of the largest value. The methods agree on the sign of the highest climb to pass the defect, in the harder direction, less the clean wall's barrier, and span 11% of the largest value.", "as_the_wall_passes": {"states": ["defect deep in A", "wall 8.8 Å below the defect", "top of band 1", "wall 3.8 Å below the defect", "top of band 2", "wall 1.2 Å above the defect", "top of band 3", "wall 6.3 Å above the defect", "defect deep in B"], "energies_eV": {"r²SCAN+rVV10": [0.0, 0.0, 0.747, 0.002, 0.791, -0.005, 0.733, -0.001, 0.0], "r²SCAN": [0.0, 0.001, 0.778, 0.002, 0.821, -0.004, 0.765, -0.001, 0.0], "PBEsol": [0.0, 0.001, 0.731, 0.001, 0.772, -0.005, 0.721, -0.001, 0.0], "LDA": [0.0, 0.001, 0.769, 0.002, 0.81, -0.005, 0.757, -0.001, 0.0], "HSE06": [0.0, 0.0, 0.851, 0.001, 0.893, -0.003, 0.842, 0.0, 0.001]}}, "in_r²SCAN+rVV10": {"clean_wall_energy_mJ_per_m2": -31, "single_domain": {"lattice_Å": {"a": 5.251, "b": 5.039, "c": 5.063}, "change_of_polarisation_as_the_wall_passes_by_Berry_phases_µC_per_cm2": 134.4}, "deep_in_A": {"Hf in place of Zr": {"distances_to_the_nearest_counter_ions_Å": [2.03, 2.11, 2.14, 2.14, 2.15, 2.23, 2.23, 3.27], "Bader_charge": 2.73}, "furthest_move_of_a_host_atom": "O, by 0.02 Å"}, "deep_in_B": {"Hf in place of Zr": {"distances_to_the_nearest_counter_ions_Å": [2.03, 2.11, 2.14, 2.14, 2.15, 2.23, 2.23, 3.27], "Bader_charge": 2.73}, "furthest_move_of_a_host_atom": "O, by 0.02 Å"}, "at_the_lowest_of_the_wall's_places": {"Hf in place of Zr": {"distances_to_the_nearest_counter_ions_Å": [2.03, 2.13, 2.15, 2.16, 2.17, 2.18, 2.21, 3.33], "Bader_charge": 2.73}, "furthest_move_of_a_host_atom": "O, by 0.02 Å"}}, "from_the_last_filled_level_to_the_first_empty_one_on_the_k-mesh_deep_in_A_deep_in_B_and_at_the_lowest_place_eV": {"r²SCAN+rVV10": [4.57, 4.57, 4.59], "HSE06": [5.69, 5.69, 5.72], "with_the_walls_and_no_defect": {"r²SCAN+rVV10": 4.6, "HSE06": 5.72}}, "structure_in_r²SCAN+rVV10": {"about": "The atoms within 3.9 Å of the defect at the lowest of the wall's places, in Å from it.", "atoms": ["Hf 0.000 0.000 0.000", "O -0.641 0.832 -1.736", "O -0.653 -1.788 -0.949", "O -1.307 1.428 0.924", "O -1.279 -1.067 1.372", "O 1.869 -0.508 -0.978", "O 1.230 1.544 0.921", "O 1.258 -1.185 1.375", "O 1.904 2.117 -1.728", "O -3.183 -0.513 -0.980", "Hf 2.527 -2.266 0.000", "Hf -2.532 -2.267 -0.001", "Hf 2.487 0.358 2.309", "O 0.612 0.827 3.263", "Hf -2.574 0.357 2.308", "Zr -0.044 -2.621 2.317", "Zr -0.043 2.626 2.314", "O -0.663 3.458 -0.954", "Hf -2.505 0.351 -2.697", "Hf 2.552 0.350 -2.699", "Zr 0.021 -2.614 -2.692", "Zr 0.022 2.633 -2.691"]}, "run_times": ["r²SCAN+rVV10 relaxation of the unit cell in our DFT code, with starts or steps proposed by the learned potential PET-MAD, and its Berry phases (12 atoms): 55 s on 8 vCPUs (AMD EPYC).", "r²SCAN+rVV10 relaxations and elastic bands of a clean wall in our DFT code, with starts or steps proposed by the learned potential PET-MAD (84 atoms): 2,424 s on 8 vCPUs (AMD EPYC).", "r²SCAN+rVV10 single points in our DFT code, with a search for lower electronic states (84 atoms): 437 s on 8 vCPUs (AMD EPYC).", "r²SCAN+rVV10 relaxations and elastic bands of the clean wall in the defect's cell, in our DFT code, with starts or steps proposed by the learned potential PET-MAD (168 atoms): 2,375 s on 16 vCPUs (AMD EPYC).", "r²SCAN+rVV10 relaxations of the defect with the wall at one place, in our DFT code, with starts or steps proposed by the learned potential PET-MAD, 6 runs (168 atoms): 187 to 220 s each on 8 vCPUs (AMD EPYC).", "r²SCAN+rVV10 relaxations in our DFT code, where the defect's forms at the wall's places differed, from each other's: 5 s on 16 vCPUs (AMD EPYC).", "a search by the learned potential PET-MAD for forms of the defect with one anion moved far, and r²SCAN+rVV10 relaxations in our DFT code of any low ones, 6 runs: 75 to 102 s each on 16 vCPUs (AMD EPYC, Intel Xeon).", "r²SCAN+rVV10 elastic bands of one step of the wall, in our DFT code, with starts or steps proposed by the learned potential PET-MAD, 3 runs (168 atoms): 886 to 977 s each on 16 vCPUs (AMD EPYC).", "r²SCAN+rVV10 single points in our DFT code, with a search for lower electronic states, 2 runs (168 atoms): 890 to 1,084 s each on 16 vCPUs (AMD EPYC).", "r²SCAN relaxation of the unit cell in our DFT code, with starts or steps proposed by the learned potential PET-MAD, and its Berry phases (12 atoms): 61 s on 8 vCPUs (AMD EPYC).", "r²SCAN single points in our DFT code, with a search for lower electronic states, 2 runs (168 atoms): 510 to 983 s each on 16 vCPUs (AMD EPYC).", "PBEsol relaxation of the unit cell in our DFT code, with starts or steps proposed by the learned potential PET-MAD, and its Berry phases (12 atoms): 62 s on 8 vCPUs (AMD EPYC).", "PBEsol single points in our DFT code, with a search for lower electronic states, 2 runs (168 atoms): 117 to 335 s each on 16 vCPUs (AMD EPYC, Intel Xeon).", "LDA relaxation of the unit cell in our DFT code, with starts or steps proposed by the learned potential PET-MAD, and its Berry phases (12 atoms): 55 s on 8 vCPUs (AMD EPYC).", "LDA single points in our DFT code, with a search for lower electronic states, 2 runs (168 atoms): 130 to 236 s each on 16 vCPUs (AMD EPYC).", "HSE06 relaxation of the unit cell in our DFT code, with starts or steps proposed by the learned potential PET-MAD (12 atoms): 60 s on 8 vCPUs (AMD EPYC).", "HSE06 single points in our DFT code, with a search for lower electronic states, 2 runs (168 atoms): 93 to 160 s each on one H200."]}